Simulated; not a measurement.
{"formula": "Bi2Te3", "space_group": "R-3m", "property": "the elastic constants, and the bulk, shear and Young's moduli, in a hybrid", "method": {"name": "small strains in a hybrid, starting from the crystal as relaxed in HSEsol", "program": "dft", "run_in": "HSEsol", "as_run": ["The DFT code strained the relaxed crystal in HSEsol. Its stresses are corrected for a coarse k-mesh by runs of r²SCAN."], "by_quantity": ["bulk modulus: HSEsol, Hill's mean"], "in_general": "The crystal is strained slightly along each independent direction, in the hybrid that relaxed it and its own magnetic order. Each cell's atoms are relaxed on a coarse k-mesh, and r²SCAN's change of stress on a fine one corrects for that, except in a magnetic or correlated insulator, or where a strain nearly closes r²SCAN's gap. The moduli are Hill's means at 0 K. The DFT code relaxes the crystal and each strained cell's atoms, and gives the stresses. Our own scripts combine them and fit the constants."}, "notes": ["The DFT code strained the relaxed crystal in HSEsol. Its stresses are corrected for a coarse k-mesh by runs of r²SCAN."], "values": {"bulk_modulus_in_GPa": 29, "shear_modulus_in_GPa": 19, "Young's_modulus_in_GPa": 46}, "structure": {"cell": {"a": 4.351, "c": 30.964}, "sites": [["Bi", "6c", 0, 0, 0.3984], ["Te", "3a", 0, 0, 0], ["Te", "6c", 0, 0, 0.2133]], "relaxed_in": "HSEsol", "starting_structure": "a measured one from the Crystallography Open Database"}, "notes_on_the_results": {"notes": ["Elastic constants in GPa (atoms relaxed under strains of about 1%, x along a and y in the plane of a and b): C₁₁ = 73.5, C₁₂ = 19.8, C₁₃ = 17.7, C₃₃ = 29.3, C₄₄ = 19.1, C₁₄ = −9.8.", "A polycrystal, by Hill's mean: bulk modulus 28.9 GPa, shear modulus 18.6 GPa, Young's modulus 45.9 GPa, Poisson's ratio 0.24.", "Held at the hybrid's lattice and not its own, and with its atoms relaxed, r²SCAN gives a bulk modulus of 39.7 GPa and a shear modulus of 21.9 GPa."]}, "run_times": {"this_calculation": ["r²SCAN relaxation in a fixed cell for the elastic constants (5 atoms, 392 k-points, 5 steps): 58 s on 4 vCPUs (Intel Xeon).", "r²SCAN relaxation in a fixed cell for the elastic constants, 4 runs (5 atoms, 392 k-points): from 21 s (5 steps) to 38 s (6 steps) on 16 vCPUs, summing to 2.0 min.", "HSEsol relaxation in a fixed cell for the elastic constants, 4 runs (5 atoms, 50 k-points): from 1.8 min (4 steps) to 2.9 min (3 steps) on 16 vCPUs (Intel Xeon), summing to 8.8 min.", "r²SCAN single point for the elastic constants, 8 runs (5 atoms): from 3 s (50 k-points) to 18 s (392 k-points) on 4 vCPUs, summing to 85 s.", "Together these used 3.0 vCPU-hours."]}}